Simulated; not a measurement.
{"formula": "Hf2ZrCu4Si4", "space_group": "Immm", "property": "band gap", "method": {"name": "HSE06, without phonons or spin–orbit coupling", "program": "dft", "known_error": "In our tests HSE06 closed several narrow gaps, of up to 0.3 eV, and an optical one of 0.75 eV. A zero can also be false where the real crystal has a lower symmetry."}, "values": {"band_gap_eV": 0.0}, "structure": {"cell": {"a": 3.9, "b": 6.353, "c": 12.98}, "sites": [["Hf", "4i", 0, 0, 0.3755], ["Zr", "2b", 0, 0.5, 0.5], ["Cu", "8l", 0, 0.1928, 0.1701], ["Si", "4g", 0, 0.3101, 0], ["Si", "4j", 0.5, 0, 0.2165]], "relaxed_in": "r²SCAN", "starting_structure": "a calculated one from the Open Quantum Materials Database"}, "ground_state": {"method": "r²SCAN", "program": "dft", "energy_above_hull_meV_per_atom": 4, "band_gap_eV": 0.0, "band_gap_with_spin_orbit_eV": 0.0, "magnetic_order": "none"}, "run_times": {"this_property": ["HSE06 single point with band energies (11 atoms, 135 k-points, bands at 10 k-points): 24 s on 16 vCPUs (AMD EPYC)."]}}